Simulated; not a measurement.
{"material": "amorphous SiO₂/largely crystalline HfO₂ with an oxide layer of 50% Ba and 50% In, at 3.6×10¹⁴ cations/cm²", "family": "thinner and thicker dipole layers between amorphous silica and largely crystalline hafnia", "design": {"dopant": "Ba", "codopant": "In", "share": 50, "cations": 4}, "added_cations_1e14_per_cm2": {"Ba": 1.81, "In": 1.81}, "method": "Learned potentials made this structure. NEP89 quenched the two films, and PET-MAD relaxed them, and then, with every mass set to 25 u, melted the middle of the stack at 5000 K, held it at 3200 K for 4.5 ps, cooled it to 1400 K in 9 ps and then to 100 K, and relaxed it. r²SCAN at 500 eV (PAW, Γ point, dipole correction) then relaxed it for up to 12 steps, towards 0.12 eV/Å. Atoms tagged 0 stayed where the potentials put them, and those tagged 2 moved as one body. The undoped stacks' and crystalline oxides' values were calculated beforehand in the DFT code, with the same PAW files. A threshold shift is the vacuum step of a blank, which is the same stack with a layer of HfO₂, less this stack's. The blank's layer has as many cations as this one. What HSE06 adds to the blank is taken from a blank with eight. No cell was tested for whether bonds still join the silica to the hafnia.", "check_against_measurements": "At this dose the method failed its check. With La, Al and Y, mean shifts from the blank were 0.165 V off, where predicting no shift gives 0.166, though the three came out in the measured order. From the stack with no layer, which wasn't the check's zero, they were 0.05 V off. The measured values were interpolated or scaled from other doses, and the other elements and quantities are unchecked at this one. No measured shift was compared for Ba. No measured shift was compared for In.", "limits": "There is no silicon channel, gate metal or fixed charge, and the layer was put at the interface by hand. The potentials have no explicit long-range electrostatics. PET-MAD's energies favour large dipoles more than r²SCAN's do, so it probably exaggerates differences between layers. The slab's free faces can set its gap. The melt's height is fixed by an assumed volume for each oxide, which the added thickness mostly repeats.", "note": "This is one small glass. Its step scatters from glass to glass by 0.6 to 1.2 V, depending on the layer, so only the mean of many is a prediction. A state's shares are as the DFT code divides it among the atoms, and another division would give other shares.", "zero_of_the_shifts": "The blank only adds HfO₂ to HfO₂, which should shift nothing, yet its vacuum step lies 0.21 ± 0.05 V from that of the stack with no layer, for an unknown cause. So the zero of these shifts is unsure by about that much, and those from the blank were mostly more negative than the measured ones.", "threshold_shift_of_all_cells_V": {"mean": -0.468, "standard_error": 0.082, "cells": 128, "mean_from_the_stack_with_no_layer": -0.255}, "r2SCAN": {"vacuum_step_hafnia_less_silica_eV": -2.308, "slab_gap_eV": 3.639, "highest_filled_state_shares": {"Si": 0.04, "O": 0.94, "Hf": 0.0, "In": 0.0, "Ba": 0.02}, "lowest_empty_state_shares": {"Si": 0.02, "O": 0.41, "Hf": 0.57, "In": 0.0, "Ba": 0.0}, "threshold_shift_V": 1.241, "largest_force_left_eV_per_angstrom": 0.074, "dopants": {"Ba": {"effective_coordination_number": 5.44, "oxygen_bond_angstrom": 2.761, "share_of_its_oxygens_on_Si": 0.75, "share_of_its_oxygens_on_Hf": 0.42}, "In": {"effective_coordination_number": 4.9, "oxygen_bond_angstrom": 2.157, "share_of_its_oxygens_on_Si": 0.6, "share_of_its_oxygens_on_Hf": 0.5}}, "Si_O_Si_bridges": 42, "oxygens_on_one_Si": 15, "O_O_bonds": 0}, "structure_from_the_learned_potentials": {"cell_angstrom": [10.5, 10.5, 28.0], "elements": "Si Si Si O O Si O Si O O O O O Si O Si O Si O O O Si O O Si O O O O O Si Si Si O Si Si O Si O O O O Si O Si O O O O O Si Si O O O Si Si O O O Si O O Si O O O O O O O O Hf O O O Hf O O O O O O O O O O O Hf Hf O O O O Hf O Hf Hf Hf Hf Hf O O O O Hf O Hf O Hf Hf O O O O Hf O O Hf O Hf Hf Hf O O Hf Hf O Hf Hf O O O O Hf O O O O O O O O O O In O Ba O O Ba In O", "tags": "100000100111101010100010000011111100110000011010001111111110111101101000122212212212222111111221112121211212122211211122211221112212212111221221111111111", "positions_angstrom": [[4.475, 5.698, 11.904], [4.351, 6.326, 8.908], [2.448, 8.462, 8.059], [2.838, 4.144, 6.219], [7.627, 9.33, 5.361], [5.653, 1.527, 7.808], [5.255, 0.68, 9.058], [7.677, 0.293, 6.055], [6.146, 0.677, 6.489], [3.713, 6.569, 13.069], [8.399, 6.816, 12.741], [3.907, 6.272, 10.46], [6.798, 8.653, 11.725], [7.079, 5.138, 6.161], [6.866, 0.78, 11.733], [1.261, 4.443, 6.468], [1.068, 3.002, 11.155], [0.442, 7.311, 6.409], [1.96, 8.722, 11.854], [1.574, 8.473, 6.675], [0.241, 3.421, 5.667], [9.214, 2.897, 5.984], [10.268, 4.699, 12.624], [8.537, 1.519, 5.324], [8.112, 7.9, 5.991], [5.745, 7.101, 8.749], [7.882, 7.853, 7.612], [10.353, 6.924, 7.86], [9.779, 4.61, 9.926], [0.797, 0.454, 11.098], [1.134, 7.893, 10.682], [8.48, 1.094, 11.417], [7.304, 7.097, 11.617], [1.057, 6.326, 10.229], [7.291, 6.694, 8.601], [4.309, 4.074, 6.897], [4.552, 9.78, 10.917], [5.843, 9.934, 11.925], [3.362, 9.729, 8.407], [4.557, 2.524, 7.209], [8.149, 4.062, 5.599], [8.451, 0.153, 7.473], [8.473, 1.536, 8.342], [10.202, 8.434, 11.3], [3.92, 0.08, 9.659], [7.405, 5.312, 7.753], [1.412, 8.598, 9.276], [3.285, 7.091, 7.973], [7.002, 2.208, 8.411], [9.685, 7.836, 5.557], [0.36, 9.747, 12.08], [10.117, 3.781, 11.312], [7.893, 6.763, 10.1], [4.327, 4.15, 12.186], [8.971, 2.633, 11.766], [0.963, 2.926, 18.609], [1.913, 1.608, 11.271], [8.839, 1.016, 9.838], [2.135, 4.22, 18.276], [4.376, 4.826, 8.332], [2.851, 6.571, 14.433], [6.051, 6.126, 11.904], [2.637, 1.454, 12.717], [0.248, 5.606, 8.988], [0.984, 4.418, 8.088], [2.968, 1.322, 10.072], [0.818, 9.941, 13.678], [9.368, 2.627, 7.582], [10.457, 10.041, 16.994], [7.318, 6.586, 5.426], [1.026, 5.926, 5.831], [5.529, 4.662, 5.971], [1.092, 10.168, 18.57], [3.768, 6.43, 20.853], [6.255, 1.183, 22.612], [3.768, 9.929, 20.855], [6.41, 2.936, 18.497], [6.298, 6.43, 20.655], [1.05, 6.426, 20.676], [5.07, 4.719, 18.985], [6.254, 4.681, 22.61], [3.456, 1.176, 22.673], [7.583, 1.208, 18.724], [8.695, 8.177, 22.676], [1.01, 4.676, 22.632], [6.255, 8.186, 22.605], [9.024, 2.923, 20.861], [9.19, 1.321, 15.198], [6.581, 9.918, 18.505], [4.106, 8.191, 17.097], [5.159, 8.188, 18.954], [10.38, 4.436, 19.048], [7.965, 6.436, 17.041], [6.297, 9.937, 20.651], [2.307, 6.427, 22.256], [5.218, 9.936, 16.945], [1.154, 6.155, 18.624], [9.044, 4.648, 17.21], [10.142, 1.174, 21.156], [9.024, 1.274, 17.217], [7.548, 9.928, 22.24], [9.338, 7.992, 15.189], [1.052, 9.928, 20.675], [7.732, 8.185, 18.813], [2.86, 6.721, 17.872], [2.306, 2.925, 22.255], [7.587, 4.647, 18.769], [10.139, 4.674, 21.158], [0.154, 8.205, 18.938], [7.548, 6.427, 22.242], [2.307, 9.927, 22.256], [9.024, 9.925, 20.859], [10.357, 1.38, 19.037], [5.085, 1.16, 18.974], [6.299, 2.926, 20.653], [9.807, 6.207, 13.979], [5.237, 6.431, 16.965], [4.764, 2.962, 17.021], [7.547, 2.924, 22.242], [3.455, 8.177, 22.672], [4.886, 4.679, 21.136], [3.816, 1.022, 17.253], [6.574, 6.438, 18.542], [1.052, 2.921, 20.674], [3.77, 2.928, 20.857], [9.168, 8.11, 17.286], [3.865, 4.86, 17.274], [3.281, 8.033, 15.169], [4.885, 8.181, 21.134], [4.887, 1.179, 21.136], [8.0, 9.893, 16.964], [1.011, 8.178, 22.633], [8.694, 4.674, 22.674], [0.046, 2.921, 17.148], [10.14, 8.177, 21.158], [7.805, 2.96, 16.945], [2.116, 1.643, 18.302], [1.265, 6.543, 14.168], [1.011, 1.178, 22.633], [8.697, 1.173, 22.674], [9.368, 4.761, 15.226], [9.025, 6.426, 20.864], [3.454, 4.678, 22.671], [2.822, 9.652, 17.808], [3.24, 0.905, 15.385], [3.016, 9.983, 13.763], [10.438, 6.336, 17.154], [5.066, 2.444, 13.651], [3.224, 5.269, 15.396], [9.248, 10.498, 12.409], [0.707, 2.814, 14.455], [9.429, 9.926, 14.643], [5.101, 10.173, 13.348]]}, "structure_after_r2SCAN": {"cell_angstrom": [10.5, 10.5, 28.0], "elements": "Si Si Si O O Si O Si O O O O O Si O Si O Si O O O Si O O Si O O O O O Si Si Si O Si Si O Si O O O O Si O Si O O O O O Si Si O O O Si Si O O O Si O O Si O O O O O O O O Hf O O O Hf O O O O O O O O O O O Hf Hf O O O O Hf O Hf Hf Hf Hf Hf O O O O Hf O Hf O Hf Hf O O O O Hf O O Hf O Hf Hf Hf O O Hf Hf O Hf Hf O O O O Hf O O O O O O O O O O In O Ba O O Ba In O", "tags": "100000100111101010100010000011111100110000011010001111111110111101101000122212212212222111111221112121211212122211211122211221112212212111221221111111111", "positions_angstrom": [[4.386, 5.699, 11.847], [4.351, 6.326, 8.908], [2.448, 8.462, 8.059], [2.838, 4.144, 6.219], [7.627, 9.33, 5.361], [5.653, 1.527, 7.808], [5.223, 0.718, 9.076], [7.677, 0.293, 6.055], [6.146, 0.677, 6.489], [3.617, 6.609, 12.965], [8.24, 6.922, 12.699], [3.83, 6.29, 10.422], [6.625, 8.68, 11.61], [7.079, 5.138, 6.161], [6.745, 0.815, 11.688], [1.261, 4.443, 6.468], [0.92, 3.008, 11.083], [0.442, 7.311, 6.409], [1.884, 8.738, 11.844], [1.574, 8.473, 6.675], [0.241, 3.421, 5.667], [9.214, 2.897, 5.984], [10.122, 4.744, 12.508], [8.537, 1.519, 5.324], [8.112, 7.9, 5.991], [5.745, 7.101, 8.749], [7.882, 7.853, 7.612], [10.353, 6.924, 7.86], [9.683, 4.645, 9.829], [0.724, 0.449, 10.991], [1.086, 7.884, 10.668], [8.348, 1.131, 11.363], [7.169, 7.137, 11.548], [1.014, 6.313, 10.227], [7.291, 6.694, 8.601], [4.309, 4.074, 6.897], [4.381, 9.903, 10.939], [5.715, 9.977, 11.894], [3.362, 9.729, 8.407], [4.557, 2.524, 7.209], [8.149, 4.062, 5.599], [8.451, 0.153, 7.473], [8.473, 1.536, 8.342], [10.137, 8.432, 11.24], [3.844, 0.16, 9.616], [7.405, 5.312, 7.753], [1.41, 8.587, 9.273], [3.285, 7.091, 7.973], [7.002, 2.208, 8.411], [9.685, 7.836, 5.557], [0.252, 9.774, 11.987], [9.983, 3.813, 11.21], [7.867, 6.78, 10.1], [4.208, 4.164, 12.141], [8.835, 2.675, 11.696], [0.654, 2.96, 18.375], [1.806, 1.637, 11.143], [8.804, 1.004, 9.825], [1.822, 4.248, 18.033], [4.376, 4.826, 8.332], [2.646, 6.621, 14.242], [5.963, 6.112, 11.833], [2.546, 1.476, 12.574], [0.228, 5.615, 8.957], [0.984, 4.418, 8.088], [2.849, 1.399, 9.923], [0.668, 10.012, 13.584], [9.368, 2.627, 7.582], [10.168, 10.086, 16.764], [7.318, 6.586, 5.426], [1.026, 5.926, 5.831], [5.529, 4.662, 5.971], [0.789, 10.206, 18.338], [3.45, 6.468, 20.613], [5.937, 1.221, 22.372], [3.45, 9.967, 20.615], [6.1, 2.971, 18.257], [5.979, 6.468, 20.416], [0.732, 6.464, 20.437], [4.76, 4.754, 18.76], [5.936, 4.719, 22.37], [3.137, 1.214, 22.433], [7.273, 1.25, 18.491], [8.376, 8.215, 22.436], [0.691, 4.714, 22.393], [5.937, 8.224, 22.366], [8.706, 2.961, 20.621], [8.897, 1.341, 14.981], [6.283, 9.951, 18.278], [3.809, 8.228, 16.9], [4.855, 8.222, 18.735], [10.074, 4.468, 18.813], [7.672, 6.464, 16.818], [5.978, 9.974, 20.412], [1.988, 6.465, 22.016], [4.922, 9.974, 16.736], [0.851, 6.187, 18.386], [8.744, 4.67, 16.971], [9.824, 1.212, 20.916], [8.714, 1.308, 16.979], [7.229, 9.966, 22.0], [9.135, 8.023, 15.034], [0.733, 9.966, 20.435], [7.423, 8.212, 18.599], [2.563, 6.75, 17.663], [1.988, 2.963, 22.016], [7.277, 4.67, 18.536], [9.821, 4.712, 20.918], [-0.153, 8.236, 18.702], [7.229, 6.465, 22.003], [1.988, 9.965, 22.017], [8.706, 9.963, 20.619], [10.041, 1.41, 18.805], [4.78, 1.205, 18.754], [5.981, 2.964, 20.413], [9.634, 6.228, 13.854], [4.937, 6.463, 16.748], [4.464, 2.997, 16.791], [7.229, 2.962, 22.002], [3.136, 8.215, 22.432], [4.568, 4.717, 20.897], [3.514, 1.05, 17.049], [6.272, 6.466, 18.308], [0.734, 2.959, 20.434], [3.452, 2.966, 20.617], [8.871, 8.133, 17.078], [3.563, 4.894, 17.054], [3.051, 8.078, 14.987], [4.567, 8.219, 20.894], [4.569, 1.217, 20.896], [7.704, 9.918, 16.76], [0.692, 8.216, 22.393], [8.375, 4.712, 22.434], [-0.255, 2.945, 16.922], [9.822, 8.215, 20.918], [7.493, 2.989, 16.704], [1.801, 1.677, 18.076], [1.076, 6.648, 13.937], [0.693, 1.216, 22.393], [8.379, 1.211, 22.435], [9.104, 4.746, 15.02], [8.706, 6.464, 20.624], [3.135, 4.716, 22.431], [2.522, 9.694, 17.601], [2.988, 0.947, 15.191], [2.878, 9.994, 13.567], [10.149, 6.353, 16.912], [4.931, 2.45, 13.614], [2.936, 5.301, 15.2], [9.131, 10.51, 12.295], [0.492, 2.761, 14.241], [9.238, 9.943, 14.459], [5.007, 10.182, 13.337]]}, "run_times": ["melt and quench of 2 cells with the learned potential PET-MAD, 64 runs (153 atoms): 2,117 to 4,718 s each on 4 vCPUs (AMD EPYC, Intel Xeon).", "r²SCAN relaxation, 128 runs (153 atoms): 93 to 873 s each on 16 vCPUs (AMD EPYC, Intel Xeon).", "HSE06 single point, 4 runs (153 atoms): 339 to 853 s each on 16 vCPUs (AMD EPYC, Intel Xeon)."]}